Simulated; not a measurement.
{"formula": "Tb3Fe5O12", "space_group": "Ia-3d", "property": "effective masses", "method": {"name": "r²SCAN+U without spin–orbit coupling or phonons, as the bare bands' conductivity masses, averaged over each edge's carriers at 300 K", "program": "Our DFT code and BoltzTraP2 26.3.1", "known_error": "We have no test on magnets, whose masses depend strongly on the functional and the U."}, "notes": ["The distance to the next band is the least at one k-point, among the states within 0.1 eV of the edge.", "A density-of-states mass is that of one band with both spins which would hold as many carriers.", "Real 4f levels, which are left out, can lie within the gap, and then take the place of a band edge.", "The moments are held in their order, which a real crystal may have lost at 300 K. Another order, even of nearly the same energy, can halve or double a heavy mass.", "These masses can depend strongly on the U, and with the same U two codes differed by a quarter in one of our tests. Real carriers in such a crystal may hop as small polarons, which are left out.", "The remaining notes are on the crystal's structure and ground state.", "Tb is calculated as trivalent, with its 4f electrons held in the core, so their moment and levels are left out. Its PAW file is pslibrary's, regenerated with an added f projector that was set by agreement with VASP.", "Tb's filled 4f level can really lie above the anions' bands, and narrow the gap greatly.", "In our tests on oxides, the gap in r²SCAN with a U missed measured ones by 0.5 eV on average, and was about as often too wide as too narrow.", "r²SCAN+U can choose the wrong magnetic order, or give one to a crystal that really has none."], "values": {"electron_mass_mₑ": 1.1, "electron_density_of_states_mass_mₑ": 0.68, "effective_density_of_conduction_states_at_300_K_per_cm3": 1.4e+19, "conduction_bottom_at": "Γ", "distance_to_the_next_conduction_band_of_its_spin_eV": 0.6, "distance_to_the_conduction_bottom_of_the_other_spin_eV": 0.64, "hole_mass_mₑ": 1.7, "hole_density_of_states_mass_mₑ": 2.0, "effective_density_of_valence_states_at_300_K_per_cm3": 7e+19, "valence_top_at": "Γ", "distance_to_the_next_valence_band_of_its_spin_eV": 0.0, "distance_to_the_valence_top_of_the_other_spin_eV": 0.12}, "structure": {"cell": {"a": 12.414}, "sites": [["Tb", "24c", 0.125, 0, 0.25], ["Fe", "16a", 0, 0, 0], ["Fe", "24d", 0.375, 0, 0.25], ["O", "96h", 0.0272, 0.0567, 0.6505]], "relaxed_in": "r²SCAN+U (U = 2.5 eV on Fe)", "starting_structure": "a measured one from the Crystallography Open Database"}, "ground_state": {"method": "r²SCAN+U", "program": "our DFT code", "energy_above_hull_meV_per_atom": 0, "magnetic_order_without_4f_moments": "ferrimagnetic"}, "notes_on_the_results": {"notes": ["Three bands of one spin meet at the valence top, to within 5 meV."]}, "run_times": {"this_property": ["Our DFT code, r²SCAN+U single point with band energies, 10 runs (80 atoms, 4×4×4 k-mesh, spin-polarised): from 41 s (bands at 8 k-points) to 9.3 min (bands at 104 k-points) on 16 vCPUs (Intel Xeon), summing to 48 min.", "BoltzTraP2, band interpolation and Boltzmann transport (80 atoms, 20 bands, 99 irreducible k-points): 4 s on 4 vCPUs (AMD EPYC).", "Together these used 13 vCPU-hours."]}}